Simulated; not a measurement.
{"formula": "YSc2In", "space_group": "I-4m2", "property": "magnetic ground state among collinear orders", "method": {"name": "r²SCAN", "program": "dft", "known_error": "On metals with no moment on V to Ni or in an f shell in our tests, it told rightly whether a magnet has a net moment or is an antiferromagnet in 4 of 7, gave moments to 7 of 18 that have no magnetic order, and made weak magnets' moments several times too large. Its competing phases and elements may have used any of our builds. Put on one zero, their energies agreed within 0.13 meV per atom in nine of ten, but about one magnetic run in fifty ended in another state."}, "notes": ["The moments are spins alone, and a site's is that within a sphere whose radius is about 0.4 of its atom's shortest bond.", "A label such as Sc1 counts that element's sites, in the structure's order.", "The polarisation is averaged over about 0.1 eV.", "r²SCAN can give a metal moments that are too large, or that the real one lacks, and can choose the wrong order."], "caution": "Some of these results are doubtful; see the notes after them.", "values": {"magnetic_order": "ferromagnetic", "kind_of_order_is_decided_in_this_method": true, "net_moment_μB_per_formula_unit": 2.03, "magnetisation_T": 0.24, "site_moments_μB": {"Y": 0.33, "Sc1": 0.55, "Sc2": 0.52, "In": -0.04}, "spin_polarisation_at_fermi_level_percent": 39, "list_of_orders": [{"order": "parallel spins", "energy_meV_per_magnetic_atom": 0}, {"order": "spins opposed in half of the Sc1–Y pairs at 3.27 Å and none at 4.71 Å (0.4 μB on only half of the Sc)", "energy_meV_per_magnetic_atom": 13.4}, {"order": "spins opposed in half of the Sc1–Y pairs at 3.27 Å and half at 4.71 Å (0.4 μB on only half of the Sc)", "energy_meV_per_magnetic_atom": 14.1}]}, "structure": {"cell": {"a": 4.624, "c": 9.42}, "sites": [["Y", "2a", 0, 0, 0], ["Sc", "2b", 0, 0, 0.5], ["Sc", "2c", 0, 0.5, 0.25], ["In", "2d", 0, 0.5, 0.75]], "relaxed_in": "r²SCAN", "starting_structure": "a calculated one from the Alexandria database"}, "ground_state": {"method": "r²SCAN", "program": "dft", "energy_above_hull_meV_per_atom": 79}, "notes_on_the_results": {"notes": ["By their coarse meshes of k-points, the list's energies can be several meV off.", "This is the lowest state found from 12 collinear starts. The list's distances and energies, per Y or Sc atom, are from rougher runs with fewer k-points, on the structure relaxed from parallel spins. With the two compared states relaxed and with the full k-points, the best other state (spins opposed in half of the Sc1–Y pairs at 3.27 Å and half at 4.71 Å) lies 11.6 meV per Y or Sc atom higher. The list leaves out further states, from +25 up."]}}